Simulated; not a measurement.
{"formula": "ScNi4Si2", "space_group": "P4_2/mnm", "property": "relaxed structure and formation energy", "method": {"name": "r²SCAN", "program": "dft", "known_error": "On alloys and other crystals with few anions or none in our tests, it missed measured formation enthalpies by 0.05 eV per atom and volumes by 1.5% on average. Its competing phases and elements may have used any of our builds. Put on one zero, their energies agreed within 0.13 meV per atom in nine of ten, but about one magnetic run in fifty ended in another state."}, "notes": ["A learned potential took the relaxation's first steps, and DFT finished it. No distortion of lower symmetry was looked for, except any that an order of spins or orbitals brings, so the crystal may be unstable against one.", "The hull is built from a list of measured and predicted phases of these elements, in the same method. Most of those were relaxed by a learned potential and then loosely by DFT, which in a few left the potential's cell as it was.", "In our tests the cohesive energies of 22 transition metals missed by 0.4 eV per atom on average, and a compound carries its elements' errors in proportion.", "The states at the Fermi level are averaged over about 0.1 eV.", "The formation energy is relative to hcp Sc (ferromagnetic in r²SCAN, unlike the real metal; the moments lower that metal by about 40 meV per Sc atom), ferromagnetic fcc Ni and diamond Si.", "Our list of phases has no other structure of this formula, so none was compared."], "values": {"formation_energy_eV_per_atom": -0.664, "energy_above_hull_meV_per_atom": 41, "cohesive_energy_eV_per_atom": 5.23, "band_gap_eV": 0.0, "states_at_fermi_level_per_eV_per_atom": 0.79, "unenhanced_sommerfeld_coefficient_mJ_per_K2_per_mol_of_atoms": 1.87, "density_g_per_cm3": 6.38, "volume_Å3_per_atom": 12.48, "magnetic_order": "none", "dimensions_of_bonding": 3, "is_polar": false, "nearest_neighbours_Å": {"Ni–Si": 2.28, "Sc–Si": 2.74}, "neighbours": {"Sc": "6 Si (2 at 2.74 and 4 at 2.83 Å), 12 Ni (8 at 3.01 and 4 at 3.12 Å) and 2 Sc at 3.59 Å", "Ni": "3 Si at 2.28 Å, 6 Ni (1 at 2.49, 4 at 2.55 and 1 at 2.57 Å) and 3 Sc (2 at 3.01 and 1 at 3.12 Å)", "Si": "6 Ni at 2.28 Å and 3 Sc (1 at 2.74 and 2 at 2.83 Å)"}, "shortest_distances_of_other_pairs_Å": {"Si–Si": 3.59}, "lowest_mixture_of_other_formulas": [{"formula": "Sc6Ni16Si7", "space_group": "Fm-3m", "share_of_atoms": 0.46, "formation_energy_eV_per_atom": -0.767, "structure_is_from": "the Materials Project"}, {"formula": "Sc6Ni18Si11", "space_group": "Immm", "share_of_atoms": 0.278, "formation_energy_eV_per_atom": -0.768, "structure_is_from": "the Materials Project"}, {"formula": "Ni2Si", "space_group": "Pnma", "share_of_atoms": 0.262, "formation_energy_eV_per_atom": -0.529, "structure_is_from": "the Materials Project"}], "energy_above_that_mixture_meV_per_atom": 41}, "structure": {"cell": {"a": 6.98, "c": 3.586}, "sites": [["Sc", "2a", 0, 0, 0], ["Ni", "8i", 0.1634, 0.584, 0], ["Si", "4f", 0.2779, 0.2779, 0]], "relaxed_in": "r²SCAN", "before_relaxation": {"source": "a calculated one from the Alexandria database", "space_group": "P4_2/mnm", "cell": {"a": 7.056, "c": 3.605}, "sites": [["Sc", "2a", 0, 0, 0], ["Ni", "8i", 0.1644, 0.5834, 0], ["Si", "4f", 0.2777, 0.2777, 0]]}}, "notes_on_the_results": {"notes": ["The relaxed crystal is itself among the listed phases, one built by analogy with a form of ScFe₄Si₂.", "No lower state came from starting with parallel or opposed spins."]}, "run_times": {"relaxation_and_ground_state": ["The learned potential PET-OMat, first guess at the structure, which DFT may not use (14 atoms): 7 s on 4 vCPUs (AMD EPYC).", "r²SCAN single point, 11 runs (14 atoms): from 9 s (180 k-points, light settings) to 41 s (180 k-points, spin-polarised, light settings) on 4 vCPUs, summing to 4.2 min.", "r²SCAN relaxation, 2 runs (14 atoms): 7 s (216 k-points, 5 steps) and 15 s (504 k-points, 4 steps) on 16 vCPUs (AMD EPYC).", "r²SCAN single point with band energies (14 atoms, 252 k-points, bands at 138 k-points): 12 s on 16 vCPUs (Intel Xeon).", "Together these used 27 vCPU-minutes."]}}